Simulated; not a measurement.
{"formula": "Au2TiIn", "space_group": "Fm-3m", "property": "plasma frequency and Fermi velocity", "method": {"name": "r²SCAN", "program": "The DFT code and BoltzTraP2 26.3.1", "known_error": "In our tests on 28 metals, its plasma frequencies missed the measured ones by 13% in the median and were mostly too high, most of all in the magnets Fe and FeSn, at 1.7 and 2.6 times the measured."}, "notes": ["BoltzTraP2 interpolated the bands from 356 irreducible k-points. The sums over the Fermi surface are at 300 K, without spin–orbit coupling, averaged over magnetic domains. The plasma frequency is Drude's, unscreened. All electrons are taken to have one mean free path λ, which isn't calculated. Correlations that make electrons heavier are left out.", "These are the figures of the magnetic order that is given, and can change much with that order."], "caution": "The crystal's structure or ground state is in some doubt; see the notes after the results.", "values": {"plasma_frequency_eV": 3.84, "rms_fermi_velocity_1e5_m_per_s": 5.28, "resistivity_times_mean_free_path_1e-16_ohm_m2": 18.5}, "structure": {"cell": {"a": 6.613}, "sites": [["Au", "8c", 0.25, 0.25, 0.25], ["Ti", "4a", 0, 0, 0], ["In", "4b", 0.5, 0.5, 0.5]], "relaxed_in": "r²SCAN", "starting_structure": "a measured one from the Crystallography Open Database"}, "ground_state": {"method": "r²SCAN", "program": "dft", "energy_above_hull_meV_per_atom": 77, "magnetic_order": "antiferromagnetic"}, "notes_on_the_results": {"notes": ["The remaining notes are on the crystal's structure and ground state.", "Only some starts reach its moments, and DFT often gives such a metal moments that the real one lacks, so this one's may not be real.", "In its magnetic order, a distortion strains the crystal by up to 1.6%, which is averaged out in the structure that is given."]}, "run_times": {"this_property": ["r²SCAN single point with band energies, 5 runs (8 atoms, 1,372 k-points, spin-polarised): from 43 s (bands at 60 k-points) to 78 s (bands at 356 k-points) on 4 vCPUs, summing to 5.0 min.", "BoltzTraP2, band interpolation and Boltzmann transport, 3 runs (8 atoms, 14 bands): from 8 s (60 irreducible k-points) to 8 s (356 irreducible k-points) on 4 vCPUs (Intel Xeon), summing to 24 s.", "Together these used 21 vCPU-minutes."]}}